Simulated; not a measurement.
{"formula": "Sc2Pt3Si2", "space_group": "Pbam", "property": "Seebeck coefficient against doping and temperature", "of": {"carriers": "electrons"}, "method": {"name": "Boltzmann equation at a constant relaxation time, on HSE06's bands with spin–orbit coupling, as our own script fitted them to its levels and r²SCAN's", "program": "The DFT code and BoltzTraP2 26.3.1", "known_error": "In our tests on five undoped semimetals at 300 K, it had the wrong sign in two, and missed the measured coefficients by 8 to 79 μV/K, while it gave another, Fe₂VAl, a false gap of about 1 eV. In later tests with the DFT code on ScAs and WSi₂, whose bands overlap by over 1 eV, it had the right signs, and missed their small coefficients by up to 7 μV/K. Our only test on a doped crystal whose bands overlap by over 0.1 eV in r²SCAN was Cu₃SbSe₄, which is really a semiconductor, and there it missed measured coefficients by up to 370 μV/K. Our checks add no k-points between the lines that a note describes, so a value can occasionally be off by several times what they show, above all where many bands cross near an edge, as in a supercell."}, "notes": ["Each mass is that of one parabolic band with as many electrons and the same conductivity or Seebeck coefficient. Those are of the electrons alone, and count the undoped crystal's own among them.", "The values without an axis are for grains of all orientations side by side.", "While one sign of carrier conducts, the coefficient depends on how the relaxation time changes with energy, and not on its length. The second set of values has scattering in proportion to the density of states, which in doped crystals missed measurements by more, nearly always falling short, and sometimes had the wrong sign. Among undoped semimetals it had the measured sign in CoSi, NbP, NbAs, TaAs and ScAs, but on r²SCAN's bands not in Fe₂VAl.", "Doping only moves the Fermi level in the static crystal's bands, which is crude at 10²¹ per cm³. Phonon drag and polarons are left out, and whether the crystal can be so doped or so heated isn't calculated."], "caution": "Some of these results are doubtful; see the notes after them.", "structure": {"cell": {"a": 6.378, "b": 8.686, "c": 4.051}, "sites": [["Sc", "4g", 0.1087, 0.3305, 0], ["Pt", "2a", 0, 0, 0], ["Pt", "4h", 0.1911, 0.588, 0.5], ["Si", "4h", 0.0744, 0.8508, 0.5]], "relaxed_in": "r²SCAN", "starting_structure": "a measured one from the Crystallography Open Database"}, "values": {"net_doping_per_cm3": [1e+18, 1e+19, 1e+20, 1e+21], "seebeck_coefficient_microvolt_per_K": {"300 K": [16, 16, 15, -9], "600 K": [22, 22, 20, -11], "900 K": [21, 21, 19, -9]}, "seebeck_coefficient_with_scattering_by_density_of_states_microvolt_per_K": {"300 K": [14, 14, 13, 6], "600 K": [22, 22, 21, 13], "900 K": [24, 24, 24, 19]}, "seebeck_coefficient_by_axis_microvolt_per_K": {"a": {"300 K": [2, 2, 3, null], "600 K": [null, null, null, null], "900 K": [-32, -32, -35, -54]}, "b": {"300 K": [35, 35, 35, null], "600 K": [56, 56, 56, null], "900 K": [66, 66, 68, 71]}, "c": {"300 K": [9, 9, 7, -9], "600 K": [12, 11, 9, -17], "900 K": [9, 9, 7, -22]}}, "conductivity_over_relaxation_time_1e18_per_ohm_m_s": {"300 K": [51, 51, 50, 46], "600 K": [53, 53, 52, 49], "900 K": [56, 56, 55, 53]}, "conductivity_over_relaxation_time_by_axis_1e18_per_ohm_m_s": {"a": {"300 K": [24, 23, 23, null], "600 K": [null, null, null, null], "900 K": [25, 25, 25, 33]}, "b": {"300 K": [48, 48, 45, null], "600 K": [50, 50, 48, null], "900 K": [52, 52, 50, 33]}, "c": {"300 K": [83, 83, 81, 83], "600 K": [86, 86, 85, 87], "900 K": [91, 91, 90, 93]}}, "undoped_seebeck_coefficient_microvolt_per_K": {"300 K": 16, "600 K": 22, "900 K": 21}, "undoped_seebeck_coefficient_with_scattering_by_density_of_states_microvolt_per_K": {"300 K": 14, "600 K": 22, "900 K": 24}, "undoped_seebeck_coefficient_by_axis_microvolt_per_K": {"a": {"300 K": 2, "600 K": null, "900 K": -32}, "b": {"300 K": 35, "600 K": 56, "900 K": 66}, "c": {"300 K": 9, "600 K": 12, "900 K": 9}}, "undoped_conductivity_over_relaxation_time_1e18_per_ohm_m_s": {"300 K": 51, "600 K": 53, "900 K": 56}, "undoped_conductivity_over_relaxation_time_by_axis_1e18_per_ohm_m_s": {"a": {"300 K": 24, "600 K": null, "900 K": 25}, "b": {"300 K": 48, "600 K": 51, "900 K": 53}, "c": {"300 K": 83, "600 K": 86, "900 K": 91}}, "undoped_carriers_of_each_sign_per_cm3": {"300 K": 5e+20, "600 K": 5.5e+20, "900 K": 6.3e+20}, "fermi_level_above_the_conduction_band_bottom_eV": {"300 K": [0.44, 0.44, 0.46, 0.59], "600 K": [0.44, 0.44, 0.46, 0.58], "900 K": [0.44, 0.44, 0.46, 0.58]}, "conductivity_mass_in_electron_masses": {"300 K": [0.62, 0.62, 0.64, 0.83], "600 K": [0.66, 0.66, 0.68, 0.85], "900 K": [0.72, 0.72, 0.74, 0.9]}, "seebeck_mass_in_electron_masses": {"300 K": [0.49, 0.5, 0.52, 1.0], "600 K": [0.6, 0.6, 0.62, 0.96], "900 K": [0.68, 0.68, 0.7, 0.9]}, "highest_power_factor_over_relaxation_time_1e10_W_per_m_K2_s": {"300 K": 0.36, "600 K": 0.63, "900 K": 0.43}, "doping_at_that_power_factor_per_cm3": {"300 K": 1e+21, "600 K": 1e+21, "900 K": 1e+21}, "seebeck_coefficient_at_that_power_factor_microvolt_per_K": {"300 K": -9, "600 K": -11, "900 K": -9}, "overlap_of_these_bands_eV": 0.73}, "ground_state": {"method": "r²SCAN", "program": "dft", "energy_above_hull_meV_per_atom": 0, "magnetic_order": "none"}, "notes_on_the_results": {"notes": ["The bands are r²SCAN's, corrected by a fit to HSE06's own levels at 39 k-points. Near the edges the fit misses a point that is left out of it by about 5 meV, on average.", "The bands have an overlap of 0.73 eV, against an overlap of 0.83 eV in r²SCAN with spin–orbit coupling. A narrow gap or an overlap can change much with the method, and these results with it. HSE06 was made self-consistent on a thin k-mesh, which can widen a narrow gap by about 0.05 eV.", "Within 0.3 eV of their bottom, the conduction bands have minima at the zone-boundary point k = (0, 0, 0.5) (one valley). Here k is in the reciprocal axes of the conventional cell. Valleys with a barrier of under 15 meV between them count as one. Where two bands cross, the interpolation can make the crossing look like a valley.", "The sums count the calculated bands' states within 1.2 eV of the band edges, with BoltzTraP2's limit on the Fermi function's argument (fd._FD_XMAX) set to 60. For the second set, our script finds the mean squared velocity at each energy in bins of 0.005 meV, on up to eight randomly shifted k-meshes.", "BoltzTraP2 interpolated the bands from 2,628 k-points that symmetry leaves distinct, and misses further points in and around the overlap by about 1 meV. The crystal's lattice planes lie up to 8.7 Å apart, so each k-point near a band edge was put on a line of 12 across the zone, at right angles to those planes. As a check, the sums were repeated with lines of half as many, and with a Fourier series that is smoother from one line to the next, and on a coarser mesh of the interpolated bands, each time with other random shifts. That changes the given tables of Seebeck coefficients and conductivities by 5% or less, with a coefficient's size taken as at least 86 μV/K and at most 500. Any that it changes by over 5%, or doesn't give, is null, as is an axis's coefficient wherever its conductivity is. So is any mass or power factor that rests on one, or itself changes by over 10%, or whose best doping isn't settled.", "If the real crystal has a gap, even HSE06 may leave it too narrow or closed, since the structure was relaxed without one, which can move the bonds that set it.", "The undoped crystal's own electrons and holes change the coefficient by 10 μV/K or more up to 10²¹ per cm³ at 300 K, up to 10²¹ at 600 K and up to 10²¹ at 900 K, and the second set's often at heavier doping and lower temperature too. Those values, of which some even have their sign reversed, hang on the overlap, and on giving electrons and holes the same relaxation time.", "The undoped values hang on the overlap, and the coefficient above all on the assumption that electrons and holes have the same relaxation time.", "The highest power factor is sought among the dopings of 10¹⁷ to 10²¹ per cm³ that give the coefficient the carriers' own sign, and leave the Fermi level within 0.5 eV of the overlap. At 300, 600 and 900 K it is still rising at one of those limits. At 300, 600 and 900 K its coefficient is under 100 μV/K in size, so the carriers' own conduction of heat would leave a poor thermoelectric."]}, "run_times": {"this_property": ["r²SCAN+SOC single point with band energies, 36 runs (14 atoms, 240 k-points): from 35 s (bands at 54 k-points) to 8.2 min (bands at 87 k-points) on 16 vCPUs, summing to 67 min.", "Gaussian-process model of a hybrid's correction to the bands, 3 runs: 1 s each on 4 vCPUs (Intel Xeon), summing to 3 s.", "HSE06+SOC single point with band energies, 2 runs (14 atoms, 16 k-points, light settings): 13 min (bands at 12 k-points) and 18 min (bands at 18 k-points) on 16 vCPUs (AMD EPYC).", "BoltzTraP2, band interpolation and Boltzmann transport, 4 runs (14 atoms, 12 bands): from 53 s to 1.8 min (both of those: 2,628 irreducible k-points) on 4 vCPUs (AMD EPYC), summing to 5.9 min.", "BoltzTraP2, band interpolation and search for valleys (14 atoms, 12 bands, 712 irreducible k-points): 13 s on 4 vCPUs (AMD EPYC).", "Together these used 26 vCPU-hours."]}}